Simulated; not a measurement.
{"property": "binding of a point defect to a dislocation", "host": "AlAs", "host_structure": "zinc-blende", "dislocation": "30° Shockley partial", "burgers_vector": "1/6⟨112⟩, 2.32 Å long", "line": "⟨110⟩", "glide_plane": "{111}", "core": "As core", "form": "glide set, with its core atoms paired along the line", "defect": "Ga in place of As", "series": ["Substitutes for As, and its vacancy, at the 30° Shockley partial (As core) in AlAs, by defect", "Ga in place of As at the dislocations of AlAs, by dislocation"], "definition": "The defect's energy in the perfect crystal less that at its best place found at the core, each over the same cell without it, so that a positive value means attraction. The defect is defined by the atoms added and removed, and may take any shape. The main value has the Fermi level at the middle of each method's own gap, and on each side the charge that HSE06 makes stable there, among those found. The cores' own bands keep their filling.", "cell": "A periodic cell of 576 atoms, 16.1 Å long along the line, has two straight dislocations of opposite sign, joined by a ribbon of intrinsic stacking fault. Each lies 19 Å from the nearest other, and the cell was strained to cancel its mean stress, except along the line. The two cores are chemically unlike, and can carry opposite charges, which shifts each one's electrostatic potential. One dislocation takes the defect.", "method": "Plane-wave PAW DFT in our DFT code, at 0 K, with no vibrations or spin–orbit coupling. Every run has a cutoff of 330 eV (the middle of its fade, and below the program's default for many elements), with our DFT code's larger frozen core for As, and Gaussian smearing of 0.01 eV. r²SCAN relaxed the structures, at its own lattice. The values in HSE06 and a dielectric-dependent r²SCAN hybrid (12.1% exact exchange, which is 1/ε∞ in r²SCAN) are single points on those. Each supercell's energy follows our DFT code's search for lower electronic states, magnetic ones included. The reference is a perfect supercell of 576 atoms with the same length along the line. Forces are under 0.02 eV/Å, at the k-point (¼, ¼, ¼). Charged cells have Kumagai and Oba's correction, with r²SCAN's static permittivity (a mean of 10.3), and the two cells are aligned by the potential at the atoms farthest from the cores. A charge counts only where our own test finds its carriers bound to the defect, and not spread through the cell or along a core. A carrier that only a hybrid's own relaxation would trap is missed.", "search": "At the core the learned potential PET-MAD made 62 relaxations, from unlike sites and from random leaps. At each charge of the main search another learned potential relaxed 42 starts. DFT relaxed 25 structures: the lowest of those and some sites picked for their strain or bonding, and at other charges its own lowest and some with a bond opened. The perfect crystal was searched likewise, with 14 in DFT.", "known_errors": "This kind of calculation missed its small check against measurements. In Si, r²SCAN binds neutral O 44% and neutral B 90% more strongly than measured, and neutral Au 53% more weakly, though measurements average over sites. A weaker check of sites, mostly against images of nitride alloys, passed with 9 of 10: in eight cases in GaN, AlN and diamond (four from one experiment) r²SCAN puts the solute on the observed side of the core, as its size alone would, and in GaN it picks the dislocation that gathers more Al, but not the one that gathers more Mg. Binding energies in other hosts, and the charge levels, are unchecked. In 15 repeats, a cell with 1.8 times the atoms changed r²SCAN's binding by 0.025 eV (3%) on average, and by up to 0.08 eV (20%) for a charged dopant in GaAs. In 5, a longer line changed it by 0.016 eV (1%) on average. In 29 random cases, two searches from different seeds, one twice as wide and neither with exchanges of atoms, gave main values within 0.05 eV in 25. For a vacancy and an interstitial in SiC they differed by 0.6 and 0.7 eV (19 and 66%). In 6 cases the energy at some charge differed by over 0.1 eV, so the other charges and the levels are less sure. On 67 bindings in 14 semiconductors, r²SCAN in VASP differed by 0.024 eV (2%) on average, and at most by 0.18 eV (43%), for Cu in InP. That leaves out five in which VASP ended in another spin state, and those in which it gave no value. In 58 tests of r²SCAN, PBEsol and RPBE on small cells, these settings gave forces within 0.5% of those at 600 eV with the default cores.", "doubts": ["A charged defect's binding here includes the electrostatic potential of a charged line, which depends on the distance to the other core, and in a real crystal on its screening."], "charge": {"at_the_core": -1, "in_the_perfect_crystal": 0}, "binding_energy_eV": {"r²SCAN": 1.69, "HSE06": 1.63, "dielectric-dependent r²SCAN hybrid": 1.71}, "by_charge": {"+2": {"r²SCAN at the core": "changes the other dislocation's bonds, probably by passing carriers to it", "r²SCAN in the perfect crystal": "3 Al at 2.47–2.98 Å, 0.0 μB, and metastable, as freeing carriers to a band gains 0.33 eV"}, "+1": {"r²SCAN at the core": "changes the other dislocation's bonds, probably by passing carriers to it", "r²SCAN in the perfect crystal": "4 Al at 2.61 Å, 3.0 μB"}, "0": {"r²SCAN at the core": "3 Al + 2 As at 2.47–3.01 Å, 0.0 μB", "r²SCAN in the perfect crystal": "4 Al at 2.51–2.52 Å, 2.0 μB", "binding_eV": {"r²SCAN": 1.52, "HSE06": 1.57}}, "−1": {"r²SCAN at the core": "3 Al + 1 As at 2.40–2.59 Å, 1.0 μB", "r²SCAN in the perfect crystal": "4 Al at 2.42–2.45 Å, 1.0 μB", "binding_eV": {"r²SCAN": 1.63, "HSE06": 1.64}}, "−2": {"r²SCAN at the core": "3 Al + 2 As at 2.47–2.90 Å, 0.0 μB, but not stable while the clean core is neutral, so the core itself may hold these carriers", "r²SCAN in the perfect crystal": "4 Al at 2.37–2.38 Å, 0.0 μB"}, "−3": {"r²SCAN at the core": "3 Al + 1 As at 2.42–2.60 Å, 1.0 μB, but not stable while the clean core is neutral, so the core itself may hold these carriers", "r²SCAN in the perfect crystal": "not calculated"}}, "charge_levels": {"about": "Transitions between the charges that count, in eV above the perfect crystal's valence edge, so with no shallow, hydrogen-like ones. HSE06 has only the charges that r²SCAN makes stable, or nearly so, in or near its gap, at the core or in the crystal. The core's are given only within the window in which the clean core stays neutral, as judged by the clean array's bands and by opening a bond to trap two carriers.", "r²SCAN": {"crystal's_gap": 1.81, "in_the_perfect_crystal": {"+1/0": 0.44, "0/−1": 0.85, "−1/−2": 1.32}, "window": [0.69, 1.05], "at_the_core": {"0/−1": 0.73}, "binding_eV_with_the_Fermi_level_at_the_window's_ends": [1.52, 1.63]}, "HSE06": {"crystal's_gap": 2.09, "in_the_perfect_crystal": {"+1/0": 0.68, "0/−1": 1.05, "−1/−2": 1.51}, "window": [0.68, 1.34], "at_the_core": {"0/−1": 0.98}, "binding_eV_with_the_Fermi_level_at_the_window's_ends": [1.57, 1.64]}}, "structures_in_r²SCAN": {"about": "Of the main states. Atoms are given in Å from the guest, with z along the line, and at the core y normal to {111}. The crystal's nearest neighbours are 2.46 Å apart. A Löwdin charge depends on its basis, and suits only a comparison of the two places.", "clean_core": {"period_ang": 8.03, "in_8.03_ang_of_line": {"rings_of_3_4_5_or_7_atoms": {"5": 3}, "atoms_without_their_four_usual_neighbours": {"As bonded to 3 Al and 1 As": 2}}, "shortest_and_longest_bonds_ang": {"Al–As": [2.41, 2.55], "As–As": [2.53, 2.53]}, "least_and_greatest_bond_angle_deg": [91, 125]}, "at_the_core": {"ang_from_the_core's_middle": 1.0, "side": "the extra half-plane's (compressed)", "clean_site's_Voronoi_volume_percent_over_the_crystal's": 5.5, "clean_site's_neighbours": {"Al": 3, "As": 1}, "electron's_potential_energy_at_the_clean_site_over_the_far_atoms'_eV": -0.8, "nearest_atoms": "3 Al + 1 As at 2.40–2.59 Å", "ang_off_its_site": 0.09, "host_atoms_that_moved_over_0.3_bonds": 0, "Lowdin_charge_e": -0.31, "moment_added_to_the_cell_muB": 1.0, "guest's_Hirshfeld_moment_muB": 0.28, "charge_correction_eV": 0.07, "atoms": ["Ga 0.00 0.00 0.00", "Al 2.10 1.10 0.36", "Al -0.20 -2.35 0.76", "As -0.04 0.02 -2.58", "Al -2.11 0.97 1.16", "As -3.41 0.19 -0.82", "As 1.10 -3.23 -1.18", "Al -2.19 1.03 -2.78", "As 3.36 0.20 -1.56", "Al -0.08 -2.35 -3.10", "As 1.85 3.53 -0.02", "As 3.12 0.22 2.49", "Al 2.01 1.00 -3.48", "As -2.45 -3.20 1.03", "As -1.81 3.42 1.61", "Al 3.34 -2.26 -1.39", "As 0.99 -3.04 2.82", "Al -3.51 -2.28 -0.95"]}, "in_the_perfect_crystal": {"nearest_atoms": "4 Al at 2.51–2.52 Å", "ang_off_its_site": 0.01, "host_atoms_that_moved_over_0.3_bonds": 0, "Lowdin_charge_e": -0.41, "moment_added_to_the_cell_muB": 2.0, "guest's_Hirshfeld_moment_muB": 0.62, "relaxation_volume_from_the_cell's_pressure_ang3": 5.6, "atoms": ["Ga 0.00 0.00 0.00", "Al 0.13 -2.51 -0.01", "Al -1.26 0.90 1.98", "Al -1.25 0.90 -1.99", "Al 2.41 0.73 -0.01", "As -2.26 -3.24 -0.01", "As -0.02 0.02 3.96", "As 2.31 3.23 -0.01", "As -0.01 0.02 -3.97", "As -3.54 0.01 2.01", "As -3.53 0.01 -2.02", "As 3.53 -0.02 2.03", "As 1.20 -3.32 2.04", "As -1.18 3.34 2.01", "As 1.20 -3.32 -2.05", "As 3.53 -0.02 -2.05", "As -1.18 3.35 -2.02"]}}, "run_times": ["r²SCAN relaxation of the host alone in the dipole's cell, with a search for lower electronic states, in our DFT code (576 atoms): 28 s on one H100.", "a search of a defect's sites and shapes, with the learned potential PET-MAD, 2 runs (576 atoms): 160 to 202 s each on 16 vCPUs (Intel Xeon).", "r²SCAN relaxation of the defect in the dipole's cell, with a search for lower electronic states, in our DFT code, 25 runs (576 atoms): 32 to 246 s each on one H100.", "relaxations with a learned potential, and not DFT, 11 runs (576 atoms): 3 to 26 s each on one shared H100.", "r²SCAN relaxation of the host after the guest has left, in the dipole's cell, with a search for lower electronic states, in our DFT code, 5 runs (576 atoms): 31 to 62 s each on one H100.", "HSE06 single point of the defect in the dipole's cell, with a search for lower electronic states, in our DFT code, 4 runs (576 atoms): 50 to 56 s each on one H100.", "HSE06 single point of the host alone in the dipole's cell, with a search for lower electronic states, in our DFT code (576 atoms): 48 s on one H100.", "r²SCAN relaxation of carriers that the clean core traps, in the dipole's cell, with a search for lower electronic states, in our DFT code, 2 runs (576 atoms): 32 to 42 s each on one H100.", "HSE06 single point of carriers that the clean core traps, in the dipole's cell, with a search for lower electronic states, in our DFT code (576 atoms): 60 s on one H100.", "dielectric-dependent r²SCAN hybrid single point of the defect in the dipole's cell, with a search for lower electronic states, in our DFT code (576 atoms): 97 s on one H100.", "dielectric-dependent r²SCAN hybrid single point of the host alone in the dipole's cell, with a search for lower electronic states, in our DFT code (576 atoms): 67 s on one H100.", "r²SCAN relaxation of the host alone in the perfect supercell, with a search for lower electronic states, in our DFT code (576 atoms): 24 s on one H100.", "r²SCAN relaxation of the defect in the perfect supercell, with a search for lower electronic states, in our DFT code, 14 runs (576 atoms): 33 to 283 s each on one H100.", "HSE06 single point of the defect in the perfect supercell, with a search for lower electronic states, in our DFT code, 4 runs (576 atoms): 50 to 66 s each on one H100.", "HSE06 single point of the host alone in the perfect supercell, with a search for lower electronic states, in our DFT code (576 atoms): 50 s on one H100.", "dielectric-dependent r²SCAN hybrid single point of the defect in the perfect supercell, with a search for lower electronic states, in our DFT code (576 atoms): 78 s on one H100.", "dielectric-dependent r²SCAN hybrid single point of the host alone in the perfect supercell, with a search for lower electronic states, in our DFT code (576 atoms): 72 s on one H100."]}